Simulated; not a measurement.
{"formula": "CsKO", "space_group": "R3m", "property": "relaxed structure and formation energy", "method": {"name": "r²SCAN+rVV10", "program": "dft"}, "notes": ["A learned potential took the relaxation's first steps, and DFT finished it. No distortion of lower symmetry was looked for, except any that an order of spins or orbitals brings, so the crystal may be unstable against one.", "The hull is built from a list of measured and predicted phases of these elements, in the same method. Most of those were relaxed by a learned potential and then loosely by DFT, which in a few left the potential's cell as it was.", "The formation energy is relative to bcc Cs, bcc K and O₂ molecules.", "The gap in r²SCAN+rVV10 is typically 20 to 30% too narrow, by our tests."], "structure": {"cell": {"a": 4.223, "c": 15.667}, "sites": [["Cs", "3a", 0, 0, 0], ["K", "3a", 0, 0, 0.4918], ["O", "3a", 0, 0, 0.7614]], "relaxed_in": "r²SCAN+rVV10", "before_relaxation": {"source": "a calculated one from the Open Quantum Materials Database", "space_group": "R3m", "cell": {"a": 4.155, "c": 17.716}, "sites": [["Cs", "3a", 0, 0, 0], ["K", "3a", 0, 0, 0.4818], ["O", "3a", 0, 0, 0.752]]}}, "values": {"formation_energy_eV_per_atom": -1.158, "energy_above_hull_meV_per_atom": 46, "cohesive_energy_eV_per_atom": 2.67, "band_gap_eV": 1.73, "gap_is_direct": false, "least_direct_gap_eV": 2.27, "density_g_per_cm3": 3.87, "volume_Å3_per_atom": 26.89, "magnetic_order": "none", "dimensions_of_bonding": 3, "is_polar": true, "nearest_neighbours_Å": {"K–O": 2.63, "Cs–O": 2.85}, "neighbours": {"Cs": "4 O (3 at 2.85 and 1 at 3.74 Å) and 6 K (3 at 3.48 and 3 at 3.67 Å)", "K": "3 O at 2.63 Å [KO₃, with angles of 107°]", "O": "3 K at 2.63 Å and 4 Cs (3 at 2.85 and 1 at 3.74 Å)"}, "lowest_mixture_of_other_formulas": [{"formula": "Cs2O", "space_group": "R-3m", "share_of_atoms": 0.5, "formation_energy_eV_per_atom": -1.195, "structure_is_from": "the Materials Project"}, {"formula": "K2O", "space_group": "Fm-3m", "share_of_atoms": 0.5, "formation_energy_eV_per_atom": -1.214, "structure_is_from": "the Materials Project"}], "energy_above_that_mixture_meV_per_atom": 46}, "notes_on_the_results": {"notes": ["The crystal's strongest bonds, judged by their lengths, formed layers before its relaxation, and now form a three-dimensional network. A bond that joins them, Cs–O, has shortened from 4.39 to 3.74 Å.", "An estimate puts this formula's other structure higher. It rests on a stored DFT result in the DFT code's r²SCAN, shifted by a fit to the scale of the DFT code's r²SCAN+rVV10. Only the shift depends on a structure that a learned potential relaxed.", "No moments survive from a start with parallel spins.", "The band gap is indirect, from a point near k = (0.26, 0.37, 1) to Γ. The least direct gap lies at Γ. Here k is in the reciprocal axes of the conventional cell."], "on_the_method": {"known_error": "On compounds with a large volume per atom in our tests, it missed measured formation enthalpies by 0.06 eV per atom and volumes by 1.7% on average. Its competing phases and elements may have used any of our builds. Put on one zero, their energies agreed within 0.13 meV per atom in nine of ten, but about one magnetic run in fifty ended in another state."}}, "run_times": {"relaxation_and_ground_state": ["The learned potential PET-MAD, first guess at the structure, which DFT may not use (3 atoms): 19 s on 4 vCPUs (AMD EPYC).", "r²SCAN+rVV10 single point, 2 runs (3 atoms): 9 s (108 k-points, spin-polarised) and 13 s (675 k-points) on 4 vCPUs (Intel Xeon).", "r²SCAN+rVV10 relaxation (3 atoms, 108 k-points, 8 steps): 11 s on 4 vCPUs (Intel Xeon).", "r²SCAN+rVV10 single point with band energies, 2 runs (3 atoms, 128 k-points): 5 s (bands at 11 k-points) and 11 s (bands at 90 k-points) on 4 vCPUs (Intel Xeon).", "Together these used 4.5 vCPU-minutes."]}}